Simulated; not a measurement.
{"material": "Cmcm ScGe₂(010) on P4/nmm CuMnAs(001)", "family": "joints between two conductors", "design": {"substrate": "CuMnAs", "film": "ScGe2", "fit": 1}, "method": "One abrupt interface between two stoichiometric slabs in vacuum, at 0 K, with the film strained to the substrate. Indices are on the axes of each space group's standard setting. Each crystal was relaxed beforehand in r²SCAN+rVV10 in VASP. The learned potential PET-MAD ranked its faces and endings, and with D3 chose the arrangement, and but for magnetic metals and some other magnets set the film's thinning and inner displacements and each slab's far face, which DFT holds as they are. r²SCAN+rVV10 in our DFT code (PAW, 480 eV, dipole correction) relaxed up to 6 Å on each side of the interface, and the same atoms of each slab alone, for up to three pairs of endings. The values are those of the pair with the highest work of separation less the cost of its two cuts, which is the potential's less what the bare slabs gain in DFT.", "check_against_measurements": {"summary": "The works were compared with published values for 30 pairs. The 6 pairs of solid elements, whose values rest on estimated surface energies, were 0.27 J/m² off (root mean square), but the 24 of a metal on a carbide, nitride or boride, mostly measured as liquid drops and then raised by 28% (the median by which the solid metals' calculated surface energies exceed their liquids' measured surface tensions), were 1.3 J/m² too high on average, and their differences hardly beat predicting none (1.15 against 1.26 J/m²). The work functions of 41 faces, nearly all of elements, were 0.31 eV off, and 0.11 eV too low on average. Works between other compounds, and the distance, are unchecked. About a fifth of the library was added after this comparison: most of its magnets, ordered alloys and semimetals, every crystal of over 24 atoms, and those with Pr, Nd or a noble gas.", "properties": {"work of separation": {"bar": "missed, with an error in a change of 1.18 J/m², against a bar of 0.45 and 1.44 for predicting no change", "least_change_taken_as_resolved": "1.45 J/m²"}, "contact potential": {"bar": "missed, with an error in a change of 0.41 eV, against a bar of 0.30 and 0.82 for predicting no change", "least_change_taken_as_resolved": "0.45 eV"}}}, "warnings": ["r²SCAN often makes a magnetic metal's moments too large, as it may CuMnAs's.", "Nothing tests how far the two crystals would react in time, or whether this interface could be grown. Other faces, endings or oxygen contents can give very different values."], "substrate": {"formula": "CuMnAs", "space_group": "P4/nmm", "lattice_lengths_A": [3.777, 3.777, 6.269], "face": "(001)", "cells_in_the_ending": 1, "outer_planes_before_relaxing": "Cu₂, As at 1.7 Å, Mn at 2.1 Å", "on_the_relaxed_bare_face": "each element's outermost atom lies at a depth of 0.0 Å for Cu, 1.5 Å for As and 2.0 Å for Mn", "space_group_note": "The group is that without the spins. The cell was relaxed in a magnetic order of lower symmetry.", "bare_work_function_eV": 4.69}, "film": {"formula": "ScGe2", "space_group": "Cmcm", "lattice_lengths_A": [3.868, 14.955, 3.777], "face": "(010)", "cells_in_the_ending": 1, "outer_planes_before_relaxing": "Ge₂, Sc at 2.2 Å, Ge at 2.9 Å", "on_the_relaxed_bare_face": "each element's outermost atom lies at a depth of 0.0 Å for Ge and 2.4 Å for Sc", "note": "The lattice lengths are the unstrained crystal's, and the bare levels the strained film's.", "bare_work_function_eV": 5.15}, "fit": "1 cell of ScGe₂(010) on 1 of CuMnAs(001), with [100] along [100], in 14.3 Å² and 24 atoms; the film is strained by +0.0% and −2.4% in the plane and +1.3% along its normal", "values": {"work_of_separation_J_per_m2": 3.29, "shortest_distance_across_A": 2.48, "contact_potential_eV": 0.46}, "standard_errors": {}, "definitions": {"work_of_separation_J_per_m2": "The energy to part the interface into two relaxed slabs, with the film still strained.", "shortest_distance_across_A": "The shortest distance between an atom of the substrate and one of the film.", "contact_potential_eV": "The film's work function less the substrate's, on the bare faces that join."}, "search": ["the learned potential PET-MAD, with D3's dispersion, relaxed 32 placings of 4 pairs of endings, and has a work of separation of 3.28 J/m² for this one", "CuMnAs ends, before relaxing and in one cell of its face, in Cu₂, As at 1.7 Å, Mn at 2.1 Å", "ScGe₂ ends, before relaxing and in one cell of its face, in Ge₂, Sc at 2.2 Å, Ge at 2.9 Å", "the potential has no spin, and was given Ti in place of Mn", "in the search, magnetic CuMnAs kept its bulk's structure throughout"], "other_endings": ["in the same DFT with ScGe₂ ending in Sc, Ge at 0.7 Å, Ge at 2.4 Å, which ranks 0.78 J/m² behind: contact potential −1.91 eV and work of separation 2.50 J/m², with a bare work function of 2.78 eV for ScGe₂ and Ge–Cu nearest across (its joined cell's furthest atom, of Ge, moved 0.62 Å)", "in the same DFT with CuMnAs ending in As, Mn at 0.5 Å, Mn at 2.5 Å, As at 3.0 Å and ScGe₂ ending in Sc, Ge at 0.7 Å, Ge at 2.4 Å, which ranks 1.36 J/m² behind: contact potential −2.48 eV and work of separation 1.96 J/m², with a bare work function of 5.26 eV for CuMnAs, a bare work function of 2.78 eV for ScGe₂ and Sc–As nearest across (its joined cell's furthest atom, of As, moved 0.11 Å)"], "bonding": "shortest distance across 2.48 Å (Ge–Cu, the film's atom first); contacts within 1.17 times their covalent radii and 0.7 Å of both atoms' shortest: Ge–Cu 28.0 per nm² at 2.48–2.49 Å", "magnetism": ["bulk CuMnAs is antiferromagnetic, with 4.0 µB on Mn, which came lowest from 8 collinear starts in VASP's r²SCAN before it was relaxed, by 18 meV for each magnetic atom; longer and non-collinear orders weren't tried, and the real crystal's may differ", "in our DFT code's spheres, which differ from VASP's, its magnetic atoms nearest the interface have 3.9 µB on Mn, against 3.9 µB on Mn at the bare face; inside the slab they have 3.9 µB on Mn", "CuMnAs's cells are counted as magnetic ones, and its slab's moments needn't cancel", "with spins started as in the bulk, the joined cell has −0.1 µB, and its parts 0.3"], "moments_of_the_structures_atoms_bohr_magnetons": [-0.09, 3.99, -3.9, 0.03, 0.01, 0.01, 0.01, 3.91, -3.93, -0.01, -0.01, -0.01, 0.0, 0.0, 0.0, 0.0, 0.0, -0.0, -0.0, -0.0, -0.0, 0.0, -0.0, -0.0], "structure": {"cell_A": [[3.777, 0.0, 0.0], [0.0, 3.777, 0.0], [0.0, 0.0, 40.32]], "symbols": "As Mn Mn As Cu Cu As Mn Mn As Cu Cu Sc Ge Ge Sc Ge Ge Sc Ge Ge Sc Ge Ge", "substrate_atoms": 12, "positions_from_the_learned_potential_A": [[0.0, 0.0, 7.37], [1.89, 1.89, 7.84], [0.0, 0.0, 9.85], [1.89, 1.89, 10.33], [0.0, 1.89, 11.98], [1.89, 0.0, 11.98], [0.0, 0.0, 13.64], [1.89, 1.89, 14.11], [0.0, 0.0, 16.12], [1.89, 1.89, 16.59], [0.0, 1.89, 18.25], [1.89, 0.0, 18.25], [2.79, 0.96, 32.95], [0.9, 2.85, 32.67], [0.9, 0.96, 30.86], [2.79, 2.85, 30.11], [0.9, 2.85, 27.94], [2.79, 0.96, 27.9], [0.9, 0.96, 25.71], [2.79, 2.85, 24.97], [2.79, 0.97, 23.33], [0.9, 2.85, 22.52], [2.81, 2.8, 20.34], [0.93, 0.93, 20.33]], "relaxed_positions_A": [[0.0, 0.0, 7.37], [1.89, 1.89, 7.84], [0.0, 0.0, 9.85], [1.89, 1.89, 10.33], [0.0, 1.89, 11.98], [1.89, 0.0, 11.98], [0.0, -0.0, 13.63], [1.89, 1.89, 14.12], [-0.0, -0.0, 16.12], [1.89, 1.89, 16.6], [-0.01, 1.88, 18.23], [1.89, 0.0, 18.23], [2.79, 0.96, 32.97], [0.9, 2.85, 32.69], [0.9, 0.96, 30.87], [2.79, 2.84, 30.13], [0.9, 2.85, 27.96], [2.79, 0.95, 27.92], [0.9, 0.96, 25.72], [2.79, 2.85, 24.99], [2.79, 0.96, 23.33], [0.9, 2.85, 22.53], [2.82, 2.82, 20.33], [0.93, 0.93, 20.32]], "largest_force_eV_per_A": 0.054}, "run_times": ["structure search with the learned potential PET-MAD and D3 (24 atoms): 86 s on 16 vCPUs (AMD EPYC).", "r²SCAN+rVV10 relaxation of a slab in our DFT code, 7 runs (12 to 24 atoms): 30 to 243 s each on 16 vCPUs (AMD EPYC, Intel Xeon).", "r²SCAN+rVV10 single point of a slab in our DFT code, 7 runs (12 to 24 atoms): 20 to 315 s each on 16 vCPUs (AMD EPYC, Intel Xeon)."]}